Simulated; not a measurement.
{"formula": "NbVPt2", "space_group": "P4/mmm", "property": "relaxed structure and formation energy", "method": {"name": "r²SCAN", "program": "dft", "known_error": "On alloys and other crystals with few anions or none in our tests, it missed measured formation enthalpies by 0.05 eV per atom and volumes by 1.5% on average. Its competing phases and elements may have used any of our builds. Put on one zero, their energies agreed within 0.13 meV per atom in nine of ten, but about one magnetic run in fifty ended in another state."}, "notes": ["A learned potential took the relaxation's first steps, and DFT finished it. No distortion of lower symmetry was looked for, except any that an order of spins or orbitals brings, so the crystal may be unstable against one.", "The values with spin–orbit coupling rest on a further run, with no atom moved. All the others leave it out.", "The hull is built from a list of measured and predicted phases of these elements, in the same method. Most of those were relaxed by a learned potential and then loosely by DFT, which in a few left the potential's cell as it was.", "In our tests the cohesive energies of 22 transition metals missed by 0.4 eV per atom on average, and a compound carries its elements' errors in proportion.", "The states at the Fermi level are averaged over about 0.1 eV.", "The formation energy is relative to bcc Nb, bcc V and fcc Pt.", "Our list of phases has no other structure of this formula, so none was compared."], "structure": {"cell": {"a": 3.872, "c": 4.029}, "sites": [["Nb", "1a", 0, 0, 0], ["V", "1c", 0.5, 0.5, 0], ["Pt", "2e", 0, 0.5, 0.5]], "relaxed_in": "r²SCAN", "before_relaxation": {"source": "a calculated one from the Alexandria database", "space_group": "P4/mmm", "cell": {"a": 3.897, "c": 4.06}, "sites": [["Nb", "1a", 0, 0, 0], ["V", "1c", 0.5, 0.5, 0], ["Pt", "2e", 0, 0.5, 0.5]]}}, "values": {"formation_energy_eV_per_atom": -0.652, "energy_above_hull_meV_per_atom": 42, "cohesive_energy_eV_per_atom": 6.27, "band_gap_eV": 0.0, "states_at_fermi_level_per_eV_per_atom": 0.54, "unenhanced_sommerfeld_coefficient_mJ_per_K2_per_mol_of_atoms": 1.28, "density_g_per_cm3": 14.68, "volume_Å3_per_atom": 15.1, "magnetic_order": "none", "list_of_orders": [{"order": "spins opposed in none of the V–V pairs at 3.87 Å and all at 4.03 Å (0.5 μB on V)", "energy_meV_per_magnetic_atom": -16.9}, {"order": "parallel spins (0.9 μB on only half of the V)", "energy_meV_per_magnetic_atom": -14.8}, {"order": "spins opposed in all of the V–V pairs at 3.87 Å and all at 4.03 Å (1.1 μB on V)", "energy_meV_per_magnetic_atom": -5.5}, {"order": "spins opposed in 1/4 of the V–V pairs at 3.87 Å and all at 4.03 Å (0.7 μB on V)", "energy_meV_per_magnetic_atom": -1.1}, {"order": "no moments", "energy_meV_per_magnetic_atom": 0}], "formation_energy_with_spin_orbit_eV_per_atom": -0.649, "band_gap_with_spin_orbit_eV": 0.0, "states_at_fermi_level_with_spin_orbit_per_eV_per_atom": 0.54, "dimensions_of_bonding": 3, "is_polar": false, "nearest_neighbours_Å": {"Nb–V": 2.74, "Pt–Pt": 2.74}, "neighbours": {"Nb": "4 V at 2.74 Å and 8 Pt at 2.79 Å [cuboctahedron]", "V": "4 Nb at 2.74 Å and 8 Pt at 2.79 Å [cuboctahedron]", "Pt": "4 Pt at 2.74 Å, 4 Nb at 2.79 Å and 4 V at 2.79 Å [cuboctahedron]"}, "shortest_distances_of_other_pairs_Å": {"Nb–Nb": 3.87, "V–V": 3.87}, "lowest_mixture_of_other_formulas": [{"formula": "NbPt", "space_group": "P4/mmm", "share_of_atoms": 0.5, "formation_energy_eV_per_atom": -0.71, "structure_is_by_analogy": true}, {"formula": "VPt", "space_group": "Pmma", "share_of_atoms": 0.5, "formation_energy_eV_per_atom": -0.678, "structure_is_from": "the Materials Project"}], "energy_above_that_mixture_meV_per_atom": 42}, "notes_on_the_results": {"notes": ["This is the lowest state found from nine collinear starts. The list's distances and energies, per V, are from rougher runs with fewer k-points, on the structure relaxed from parallel spins. With the two compared states relaxed and with the full k-points, the lowest of them loses its moments. The list leaves out further states, from +0.3 up."]}, "run_times": {"relaxation_and_ground_state": ["The learned potential PET-OMat, first guess at the structure, which DFT may not use (4 atoms): 10 s on 4 vCPUs (AMD EPYC).", "r²SCAN single point, 13 runs: from 5 s (4 atoms, 150 k-points, spin-polarised) to 43 s (8 atoms, 384 k-points, spin-polarised, light settings) on 4 vCPUs, summing to 3.5 min.", "r²SCAN single point, 5 runs (spin-polarised): from 19 s (16 atoms, 180 k-points, light settings) to 41 s (8 atoms, 1,728 k-points) on 16 vCPUs (AMD EPYC), summing to 2.7 min.", "r²SCAN relaxation, 2 runs (4 atoms, 588 k-points, spin-polarised, 5 steps): 23 to 55 s each on 4 vCPUs.", "r²SCAN relaxation, 6 runs: from 12 s (4 atoms, 3,456 k-points, 5 steps) to 23 s (8 atoms, 1,728 k-points, 5 steps) on 16 vCPUs, summing to 1.8 min.", "r²SCAN relaxation, 3 runs (8 atoms, spin-polarised): from 6.4 min (300 k-points, 5 steps) to 30 min (792 k-points, 12 steps) on 16 vCPUs, summing to 43 min.", "r²SCAN single point, 5 runs (8 atoms, spin-polarised): from 42 s (726 k-points) to 4.8 min (792 k-points) on 16 vCPUs (AMD EPYC), summing to 13 min.", "r²SCAN single point with band energies (4 atoms, 686 k-points, bands at 307 k-points): 8 s on 4 vCPUs (AMD EPYC).", "r²SCAN single point with density of states (4 atoms, 2,662 k-points): 18 s on 4 vCPUs (AMD EPYC).", "r²SCAN+SOC single point with density of states (4 atoms, 2,662 k-points): 21 s on 16 vCPUs (AMD EPYC).", "Together these used 17 vCPU-hours."]}}